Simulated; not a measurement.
{"formula": "NiTiO3", "space_group": "R3c", "property": "effective masses", "method": {"name": "r²SCAN+U without spin–orbit coupling or phonons, as the bare bands' conductivity masses, averaged over each edge's carriers at 300 K", "program": "The DFT code and BoltzTraP2 26.3.1"}, "notes": ["A carrier's mass is the harmonic mean over directions.", "The distance to the next band is the least at one k-point, among the states within 0.1 eV of the edge.", "The moments are held in their order, which a real crystal may have lost at 300 K. Another order, even of nearly the same energy, can halve or double a heavy mass.", "These masses can depend strongly on the U, and with the same U two codes differed by a quarter in one of our tests. Real carriers in such a crystal may hop as small polarons, which are left out.", "Coordinates of k are in the reciprocal axes of the conventional cell.", "The remaining notes are on the crystal's structure and ground state.", "In our tests on oxides of divalent Mn or Ni, the gap in r²SCAN with a U was mostly too narrow, by up to 1.8 eV.", "r²SCAN+U can choose the wrong magnetic order, or give one to a crystal that really has none."], "caution": "Some of these results are doubtful; see the notes after them.", "structure": {"cell": {"a": 5.035, "c": 13.815}, "sites": [["Ni", "6a", 0, 0, 0], ["Ti", "6a", 0, 0, 0.2076], ["O", "18b", 0.0374, 0.3465, 0.2683]], "relaxed_in": "r²SCAN+U (U = 2.4 eV on Ni and 1.4 eV on Ti)", "starting_structure": "a calculated one from the Alexandria database"}, "values": {"electron_mass_mₑ": 3.5, "electron_masses_by_direction_mₑ": {"in the ab plane": 2.6, "along c": 9.7}, "electron_density_of_states_mass_mₑ": 10, "effective_density_of_conduction_states_at_300_K_per_cm3": 8.3e+20, "conduction_bottom_at": "near k = (0.35, 0.35, 0)", "distance_to_the_next_conduction_band_of_its_spin_eV": 0.08, "hole_mass_mₑ": 4.4, "hole_masses_by_direction_mₑ": {"in the ab plane": 5.0, "along c": 3.6}, "hole_density_of_states_mass_mₑ": 17, "effective_density_of_valence_states_at_300_K_per_cm3": 1.7e+21, "valence_top_at": "near k = (0.23, 0.27, 0.23)", "distance_to_the_next_valence_band_of_its_spin_eV": 0.0}, "ground_state": {"method": "r²SCAN+U", "program": "dft", "energy_above_hull_meV_per_atom": 10, "magnetic_order": "antiferromagnetic"}, "notes_on_the_results": {"notes": ["The remaining notes are on the crystal's structure and ground state.", "The crystal lies 10 meV per atom above another structure of this formula, a measured one (COD 9007389) in space group R-3."], "on_the_method": {"known_error": "We have no test on magnets or on bands as narrow as its electrons' and holes', whose masses depend strongly on the functional and the U, and whose real carriers often hop as small polarons."}}, "run_times": {"this_property": ["r²SCAN+U single point with band energies, 6 runs (10 atoms, 432 k-points, spin-polarised): from 9 s (bands at 2 k-points) to 24 s (bands at 264 k-points) on 16 vCPUs (AMD EPYC), summing to 1.8 min.", "BoltzTraP2, band interpolation and Boltzmann transport (10 atoms, 10 bands, 588 irreducible k-points): 17 s on 4 vCPUs (AMD EPYC).", "Together these used 29 vCPU-minutes."]}}